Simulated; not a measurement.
{"formula": "Au4Al", "space_group": "P2_13", "property": "surface energy and work function", "of": {"face": "(1 1 0)", "termination": "2 Au, with AuAl at 0.19 Å beneath it as cut"}, "method": {"name": "r²SCAN on a slab", "program": "dft"}, "notes": ["The cut breaks 29.0 Au–Au (2.86 to 2.98 Å) and 23.2 Au–Al (2.60 to 3.09 Å) bonds per nm², for the two new faces together.", "The slab is bare and stoichiometric. A learned potential (PET-OMat) chose its cut and starting positions, from which r²SCAN relaxed it.", "The values leave out spin–orbit coupling.", "The remaining notes are on the crystal's structure and ground state.", "The measured crystal that matches it was made under high pressure, and may be only metastable at normal pressure."], "caution": "Some of these results are doubtful; see the notes after them.", "structure": {"cell": {"a": 6.977}, "sites": [["Au", "4a", 0.0666, 0.0666, 0.0666], ["Au", "12b", 0.0346, 0.8628, 0.6984], ["Al", "4a", 0.686, 0.686, 0.686]], "relaxed_in": "r²SCAN", "starting_structure": "a measured one from the Crystallography Open Database", "slab": {"atoms": 60, "thickness_A": 14.8, "surface_cell": {"a": 6.98, "b": 9.87, "gamma": 90.0}}}, "values": {"surface_energy_J_per_m2": null, "work_function_eV": null}, "ground_state": {"method": "r²SCAN", "program": "dft", "energy_above_hull_meV_per_atom": 0, "magnetic_order": "none"}, "notes_on_the_results": {"notes": ["More than 3.5 Å below the face, neighbouring atoms move 0.5 Å against each other as the slab relaxes, so it may no longer be a piece of this crystal. So its figures are unreliable, and none is given as a value."], "on_the_method": {"known_error": "None applies, since it gives no value."}}, "run_times": {"this_property": ["The learned potential PET-OMat, first guess at the structure, which DFT may not use (20 atoms): 16 s on 4 vCPUs (AMD EPYC).", "The learned potential PET-OMat, screening and relaxations of candidate slabs, 3 runs (at most 112 atoms): from 83 s (1 face) to 3.5 min (7 faces) on 16 vCPUs (AMD EPYC), summing to 6.4 min.", "r²SCAN relaxation in a fixed cell, 5 runs (cell with vacuum): from 70 s (60 atoms, 16 k-points, 5 steps) to 9.8 min (60 atoms, 24 k-points, 12 steps) on 16 vCPUs (AMD EPYC), summing to 20 min.", "r²SCAN single point, 8 runs: from 75 s (20 atoms, 640 k-points) to 3.1 min (60 atoms, 48 k-points, cell with vacuum) on 16 vCPUs (AMD EPYC), summing to 16 min.", "Together these used 11 vCPU-hours.", "These runs were for 5 cuts of its faces together."]}}